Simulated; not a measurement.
{"formula": "Ba5Al2Se8", "space_group": "Cmce", "property": "spin–orbit splittings at the band edges", "method": {"name": "r²SCAN with spin–orbit coupling", "program": "dft", "known_error": "In our tests on 11 semiconductors with no atom heavier than tellurium, r²SCAN's split-off energies were typically 5% under the measured ones (in Carrier and Wei, arXiv:cond-mat/0403409), while its gaps are usually too narrow, and its spin splittings have had only one test against measurement (Sakano et al., arXiv:1205.3005)."}, "notes": ["The bands, and so the gap, were made self-consistent with spin–orbit coupling, with no atom moved.", "The crystal has an inversion, which with time reversal keeps every level twofold, so no band's spins are split.", "Coordinates of k are in the reciprocal axes of the conventional cell.", "The remaining notes are on the crystal's structure and ground state.", "The gap in r²SCAN+rVV10 is typically 20 to 30% too narrow, by our tests."], "values": {"r²SCAN_gap_without_the_coupling_eV": 2.72, "r²SCAN_gap_with_the_coupling_eV": 2.67, "valence_top_at": "Γ", "conduction_bottom_at": "zone-boundary point k = (1, 0, 0)", "valence_spin_splitting_meV": 0, "valence_spin_splitting_coefficient_α_eV_Å": 0, "conduction_spin_splitting_meV": 0, "conduction_spin_splitting_coefficient_α_eV_Å": 0}, "structure": {"cell": {"a": 23.419, "b": 12.493, "c": 12.248}, "sites": [["Ba", "8e", 0.25, 0.2447, 0.25], ["Ba", "16g", 0.0971, 0.1581, 0.5054], ["Ba", "16g", 0.1007, 0.0055, 0.8444], ["Al", "8d", 0.2501, 0, 0], ["Al", "8f", 0, 0.1854, 0.2306], ["Se", "8f", 0, 0.0251, 0.3472], ["Se", "8f", 0, 0.146, 0.0347], ["Se", "16g", 0.0926, 0.246, 0.7574], ["Se", "16g", 0.187, 0.0005, 0.651], ["Se", "16g", 0.188, 0.1505, 0.0032]], "relaxed_in": "r²SCAN+rVV10", "starting_structure": "a calculated one from the Materials Cloud three-dimensional crystals database, as copied in the data set Massive Atomic Diversity"}, "ground_state": {"method": "r²SCAN+rVV10", "program": "dft", "energy_above_hull_meV_per_atom": 0, "magnetic_order": "none"}, "notes_on_the_results": {"notes": ["Without the coupling, neither edge is a threefold level that lies clear of the other bands, so no split-off energy is given."]}, "run_times": {"this_property": ["r²SCAN single point, 2 runs (60 atoms): 43 s (3×3×3 k-mesh) and 46 s (6 k-points) on 16 vCPUs (Intel Xeon).", "r²SCAN single point with band energies, 2 runs (60 atoms, 6 k-points): 24 s (bands at 4 k-points) and 2.1 min (bands at 26 k-points) on 16 vCPUs (Intel Xeon).", "r²SCAN+SOC single point with band energies (60 atoms, 6 k-points, with a search for the band edges over many further k-points): 3.3 min on 16 vCPUs (Intel Xeon).", "Together these used 1.9 vCPU-hours."]}}